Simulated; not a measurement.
{"formula": "LiMnO(PO4)", "space_group": "P-1", "property": "altermagnetism and spin splitting", "method": {"name": "r²SCAN+U (U = 1.7 eV on Mn)", "program": "dft", "known_error": "Its classing of a given order agreed with a second analysis for all 137 antiferromagnets in our tests, so it is as sure as the calculated order and structure."}, "notes": ["In the calculated order, spins are opposed in all of the Mn1–Mn2 pairs at 3.41 Å. An element's sites are numbered as they come in the structure. The real crystal's pattern can be another.", "The remaining notes are on the crystal's structure and ground state.", "In our tests on oxides, the gap in r²SCAN with a U missed measured ones by 0.5 eV on average, and was about as often too wide as too narrow.", "r²SCAN+U can choose the wrong magnetic order, or give one to a crystal that really has none."], "structure": {"cell": {"a": 5.089, "b": 5.196, "c": 6.82, "alpha": 106.54, "beta": 106.98, "gamma": 99.7}, "sites": [["Li", "2i", 0.2751, 0.6523, 0.2514], ["Mn", "1a", 0, 0, 0], ["Mn", "1b", 0, 0, 0.5], ["P", "2i", 0.3217, 0.649, 0.757], ["O", "2i", 0.1016, 0.9466, 0.2601], ["O", "2i", 0.1054, 0.666, 0.8764], ["O", "2i", 0.2583, 0.7874, 0.5831], ["O", "2i", 0.3094, 0.3412, 0.648], ["O", "2i", 0.3739, 0.2281, 0.0744]], "relaxed_in": "r²SCAN+U (U = 1.7 eV on Mn)", "starting_structure": "a calculated one from the Materials Project"}, "values": {"is_altermagnet": false, "largest_spin_moment_within_a_sphere_μB": 2.43}, "ground_state": {"method": "r²SCAN+U", "program": "dft", "energy_above_hull_meV_per_atom": 18, "magnetic_order": "antiferromagnetic"}, "notes_on_the_results": {"notes": ["It isn't an altermagnet, since a translation takes one spin's atoms to the other's, which makes the two spins' bands the same at every k-point. None of the orders that were searched is one."]}}